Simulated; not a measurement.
{"material": "amorphous SiO₂/largely crystalline HfO₂ with an oxide layer of 50% In and 50% Ti", "family": "dipole layers between amorphous silica and largely crystalline hafnia", "design": {"dopant": "In", "codopant": "Ti", "share": 50}, "added_cations_1e14_per_cm2": {"In": 3.63, "Ti": 3.63}, "method": "Learned potentials made this structure. NEP89 quenched the two films, and PET-MAD relaxed them, and then, with every mass set to 25 u, melted the middle of the stack at 5000 K, held it at 3200 K for 4.5 ps, cooled it to 1400 K in 9 ps and then to 100 K, and relaxed it. r²SCAN at 500 eV (PAW, Γ point, dipole correction) then relaxed it for up to 12 steps, towards 0.12 eV/Å. Atoms tagged 0 stayed where the potentials put them, and those tagged 2 moved as one body. The undoped stacks' and crystalline oxides' values were calculated beforehand in the DFT code, with the same PAW files. A threshold shift is the vacuum step of a blank, which is the same stack with a layer of HfO₂, less this stack's.", "check_against_measurements": "This method missed its check: for six elements, differences between mean shifts were 0.32 V off, where 0.25 was allowed and predicting no change gives 0.44. That supports a large change's direction, and not its size. The other quantities are unchecked. No measured shift was compared for In. Measured with Ti alone, in other stacks: about +0.25 V for 1 nm of its oxide (Maeng et al., Applied Physics Letters 96, 082905, 2010).", "limits": "There is no silicon channel, gate metal or fixed charge, and the layer was put at the interface by hand. The potentials have no explicit long-range electrostatics. PET-MAD's energies favour large dipoles more than r²SCAN's do, so it probably exaggerates differences between layers. The slab's free faces can set its gap. The melt's height is fixed by an assumed volume for each oxide, which the added thickness mostly repeats.", "note": "This is one small glass. Its step scatters from glass to glass by 0.6 to 1.2 V, depending on the layer, so only the mean of many is a prediction. A state's shares are as the DFT code divides it among the atoms, and another division would give other shares.", "zero_of_the_shifts": "The blank only adds HfO₂ to HfO₂, which should shift nothing, yet its vacuum step lies 0.26 ± 0.05 V from that of the stack with no layer, for an unknown cause. So the zero of these shifts is unsure by about that much, and those from the blank were mostly more negative than the measured ones. This layer's mean shift is negative from the blank and positive from the stack with no layer, so the calculation doesn't show which way it moves a threshold.", "threshold_shift_of_all_cells_V": {"mean": -0.048, "standard_error": 0.059, "cells": 126, "mean_from_the_stack_with_no_layer": 0.223}, "r2SCAN": {"vacuum_step_hafnia_less_silica_eV": -0.552, "slab_gap_eV": 2.749, "highest_filled_state_shares": {"Si": 0.0, "O": 0.95, "Hf": 0.05, "Ti": 0.0, "In": 0.0}, "lowest_empty_state_shares": {"Si": 0.0, "O": 0.2, "Hf": 0.02, "Ti": 0.76, "In": 0.02}, "threshold_shift_V": -1.54, "largest_force_left_eV_per_angstrom": 0.079, "dopants": {"In": {"effective_coordination_number": 4.7, "oxygen_bond_angstrom": 2.137, "share_of_its_oxygens_on_Si": 0.28, "share_of_its_oxygens_on_Hf": 0.72}, "Ti": {"effective_coordination_number": 4.81, "oxygen_bond_angstrom": 1.89, "share_of_its_oxygens_on_Si": 0.28, "share_of_its_oxygens_on_Hf": 0.72}}, "Si_O_Si_bridges": 43, "oxygens_on_one_Si": 10, "O_O_bonds": 0}, "structure_from_the_learned_potentials": {"cell_angstrom": [10.5, 10.5, 29.0], "elements": "Si O Si Si Si O O O O Si O O Si O O O O O Si O O Si O O Si Si O Si O Si O O O O Si O O Si O Si O O O Si Si O Si Si Si O Si O O O Si O O O O O O O O Si O O O O O Si O O O Hf Hf Hf Hf Hf Hf O Hf O Hf O O O O O Hf Hf O O O O Hf O O O Hf O O O O O Hf O O O O Hf Hf Hf Hf O O O O O O O O Hf O Hf O O O Hf O O O O Hf O O O O Hf O Hf O O Hf O Ti O O In In O Ti O In O O O O O O In O Ti Ti O O O", "tags": "1111011000111011111000110010011000100100011110010011110001100100001101111212212111112121222112222111121212112122121122111121122111221122222212221111111111111111111111", "positions_angstrom": [[8.658, 9.271, 11.753], [7.918, 0.214, 11.703], [6.187, 7.829, 11.843], [2.118, 6.93, 9.392], [8.864, 7.868, 6.389], [9.436, 2.198, 12.568], [1.11, 5.66, 9.363], [5.533, 2.681, 6.726], [7.373, 4.471, 6.086], [2.384, 2.802, 8.942], [2.578, 9.721, 12.471], [9.477, 4.265, 10.3], [4.95, 5.321, 13.043], [10.433, 10.126, 8.617], [4.372, 10.023, 10.413], [8.968, 1.441, 9.821], [8.891, 8.479, 10.332], [3.004, 1.518, 9.661], [7.831, 7.588, 9.449], [9.747, 3.645, 5.438], [7.304, 3.575, 8.531], [9.928, 2.061, 5.818], [5.925, 6.292, 12.171], [10.054, 9.313, 12.53], [4.35, 5.27, 8.846], [6.373, 3.944, 7.237], [2.188, 7.308, 10.974], [0.784, 9.171, 7.605], [3.167, 4.187, 8.727], [2.003, 6.322, 12.292], [0.987, 5.104, 11.884], [6.188, 0.344, 5.708], [8.029, 0.079, 7.553], [1.421, 7.861, 8.291], [0.565, 4.547, 10.412], [2.064, 2.247, 7.479], [4.922, 0.519, 8.06], [5.801, 3.384, 10.952], [10.311, 8.581, 6.468], [8.949, 4.845, 6.219], [3.718, 6.763, 8.926], [1.25, 9.549, 17.41], [7.603, 8.301, 12.627], [8.494, 4.612, 9.07], [4.464, 0.877, 9.56], [1.906, 10.106, 6.922], [2.13, 1.106, 6.345], [8.447, 1.756, 11.355], [5.07, 1.144, 6.56], [5.334, 5.141, 7.578], [4.102, 9.998, 12.014], [5.03, 8.745, 12.485], [5.381, 2.048, 10.163], [7.82, 5.982, 9.595], [7.746, 10.481, 5.947], [3.649, 1.097, 5.762], [9.071, 6.394, 5.714], [5.254, 4.686, 10.11], [5.216, 3.754, 12.471], [9.815, 1.931, 7.447], [0.899, 1.515, 5.347], [1.133, 9.892, 14.946], [9.45, 4.824, 7.776], [9.256, 0.728, 8.386], [8.181, 7.773, 7.874], [7.981, 8.925, 5.508], [3.412, 5.678, 12.72], [7.343, 2.978, 11.289], [8.751, 1.072, 5.23], [9.27, 5.287, 15.908], [6.442, 8.017, 10.232], [1.189, 3.138, 9.966], [2.324, 8.726, 19.547], [7.062, 9.088, 23.341], [2.046, 7.572, 17.844], [8.812, 6.504, 22.242], [5.309, 1.253, 22.239], [3.712, 5.222, 19.556], [5.31, 6.502, 22.243], [5.402, 5.556, 14.56], [5.919, 4.136, 15.91], [1.878, 5.971, 20.136], [6.931, 0.555, 16.03], [6.819, 1.969, 14.412], [1.809, 10.383, 23.71], [7.465, 3.42, 18.923], [0.065, 5.096, 21.762], [6.483, 9.015, 15.986], [0.061, 9.091, 23.342], [1.81, 6.503, 22.246], [0.057, 10.345, 21.757], [0.186, 7.576, 18.906], [8.72, 10.302, 15.062], [3.558, 10.34, 21.755], [0.061, 3.839, 23.343], [7.062, 2.366, 21.951], [1.808, 2.689, 23.767], [5.594, 4.794, 17.701], [0.097, 5.428, 19.326], [10.453, 3.471, 18.721], [3.226, 3.539, 18.36], [8.812, 7.94, 23.769], [3.797, 6.681, 18.144], [5.31, 10.381, 23.712], [6.845, 5.251, 19.503], [0.062, 7.621, 21.951], [4.481, 0.954, 12.576], [3.448, 8.665, 16.644], [8.808, 10.382, 23.716], [3.619, 10.263, 19.684], [8.812, 1.253, 22.241], [3.561, 9.089, 23.34], [0.411, 9.744, 19.599], [1.81, 7.943, 23.77], [1.789, 0.707, 20.103], [8.61, 1.125, 20.185], [7.062, 10.339, 21.756], [3.56, 7.615, 21.954], [1.444, 7.266, 13.477], [4.274, 3.223, 14.971], [5.306, 6.392, 20.184], [7.083, 10.139, 19.722], [0.06, 2.373, 21.948], [2.857, 0.082, 16.316], [9.181, 6.542, 14.901], [7.062, 7.616, 21.952], [8.808, 5.131, 23.713], [5.041, 2.573, 18.591], [8.731, 8.977, 19.624], [10.413, 4.139, 15.547], [5.311, 2.689, 23.766], [3.557, 5.088, 21.76], [8.885, 2.158, 18.488], [5.329, 1.099, 20.079], [7.058, 5.09, 21.758], [3.56, 2.366, 21.952], [5.308, 5.13, 23.716], [3.559, 3.838, 23.343], [8.812, 2.69, 23.769], [1.808, 1.255, 22.238], [8.988, 1.739, 16.389], [5.311, 7.94, 23.766], [7.061, 3.837, 23.341], [1.81, 5.132, 23.722], [1.16, 9.069, 13.348], [7.059, 7.031, 18.178], [7.338, 0.531, 17.986], [8.999, 2.699, 14.497], [1.428, 3.484, 17.102], [9.273, 8.706, 16.91], [10.257, 0.029, 16.42], [1.348, 1.527, 16.319], [8.192, 8.277, 15.013], [5.352, 9.182, 19.184], [5.208, 3.89, 20.06], [7.925, 4.34, 15.553], [9.277, 5.765, 17.474], [4.651, 0.51, 15.288], [3.733, 0.852, 17.968], [5.314, 7.955, 17.445], [5.998, 2.294, 16.838], [4.991, 1.873, 14.083], [8.826, 7.621, 18.288], [1.388, 5.602, 17.6], [8.753, 6.098, 20.011], [10.108, 0.483, 18.236]]}, "structure_after_r2SCAN": {"cell_angstrom": [10.5, 10.5, 29.0], "elements": "Si O Si Si Si O O O O Si O O Si O O O O O Si O O Si O O Si Si O Si O Si O O O O Si O O Si O Si O O O Si Si O Si Si Si O Si O O O Si O O O O O O O O Si O O O O O Si O O O Hf Hf Hf Hf Hf Hf O Hf O Hf O O O O O Hf Hf O O O O Hf O O O Hf O O O O O Hf O O O O Hf Hf Hf Hf O O O O O O O O Hf O Hf O O O Hf O O O O Hf O O O O Hf O Hf O O Hf O Ti O O In In O Ti O In O O O O O O In O Ti Ti O O O", "tags": "1111011000111011111000110010011000100100011110010011110001100100001101111212212111112121222112222111121212112122121122111121122111221122222212221111111111111111111111", "positions_angstrom": [[8.534, 9.231, 11.719], [7.766, 0.153, 11.62], [6.092, 7.756, 11.795], [2.109, 6.902, 9.373], [8.864, 7.868, 6.389], [9.404, 2.004, 12.515], [1.088, 5.641, 9.333], [5.533, 2.681, 6.726], [7.373, 4.471, 6.086], [2.384, 2.802, 8.942], [2.455, 9.628, 12.329], [9.458, 4.252, 10.294], [4.918, 5.229, 13.059], [10.433, 10.126, 8.617], [4.303, 9.96, 10.317], [8.927, 1.412, 9.804], [8.807, 8.462, 10.299], [3.027, 1.55, 9.685], [7.774, 7.558, 9.425], [9.747, 3.645, 5.438], [7.304, 3.575, 8.531], [9.928, 2.061, 5.818], [5.874, 6.236, 12.206], [9.94, 9.267, 12.466], [4.35, 5.27, 8.846], [6.373, 3.944, 7.237], [2.187, 7.225, 10.967], [0.784, 9.171, 7.605], [3.167, 4.187, 8.727], [1.986, 6.222, 12.269], [1.002, 4.999, 11.843], [6.188, 0.344, 5.708], [8.029, 0.079, 7.553], [1.421, 7.861, 8.291], [0.546, 4.511, 10.37], [2.064, 2.247, 7.479], [4.922, 0.519, 8.06], [5.798, 3.352, 10.949], [10.311, 8.581, 6.468], [8.949, 4.845, 6.219], [3.718, 6.763, 8.926], [1.118, 9.145, 17.296], [7.5, 8.234, 12.573], [8.489, 4.602, 9.064], [4.463, 0.864, 9.558], [1.906, 10.106, 6.922], [2.13, 1.106, 6.345], [8.372, 1.676, 11.322], [5.07, 1.144, 6.56], [5.334, 5.141, 7.578], [3.983, 9.906, 11.907], [4.913, 8.665, 12.401], [5.425, 1.992, 10.167], [7.798, 5.961, 9.58], [7.746, 10.481, 5.947], [3.649, 1.097, 5.762], [9.071, 6.394, 5.714], [5.25, 4.651, 10.096], [5.199, 3.706, 12.444], [9.815, 1.931, 7.447], [0.899, 1.515, 5.347], [1.015, 9.601, 14.853], [9.45, 4.824, 7.776], [9.256, 0.728, 8.386], [8.181, 7.773, 7.874], [7.981, 8.925, 5.508], [3.382, 5.607, 12.75], [7.344, 2.959, 11.288], [8.751, 1.072, 5.23], [9.144, 4.911, 15.76], [6.356, 7.936, 10.186], [1.143, 3.103, 9.906], [2.204, 8.264, 19.389], [6.932, 8.61, 23.189], [1.92, 7.144, 17.671], [8.682, 6.026, 22.09], [5.179, 0.774, 22.088], [3.603, 4.765, 19.389], [5.179, 6.023, 22.091], [5.344, 5.393, 14.594], [5.78, 3.844, 15.842], [1.763, 5.511, 19.973], [6.809, 0.178, 15.89], [6.707, 1.572, 14.259], [1.678, 9.905, 23.558], [7.298, 2.974, 18.723], [-0.066, 4.617, 21.611], [6.339, 8.647, 15.834], [-0.069, 8.613, 23.19], [1.679, 6.024, 22.094], [-0.073, 9.866, 21.606], [0.061, 7.138, 18.752], [8.601, 9.912, 14.961], [3.428, 9.862, 21.604], [-0.07, 3.36, 23.192], [6.931, 1.887, 21.8], [1.678, 2.211, 23.615], [5.434, 4.426, 17.633], [-0.023, 5.004, 19.19], [10.322, 3.056, 18.576], [3.137, 3.094, 18.198], [8.681, 7.462, 23.617], [3.657, 6.266, 17.987], [5.179, 9.903, 23.56], [6.724, 4.803, 19.381], [-0.069, 7.143, 21.8], [4.331, 0.872, 12.458], [3.308, 8.255, 16.47], [8.678, 9.903, 23.564], [3.506, 9.784, 19.55], [8.681, 0.775, 22.089], [3.43, 8.61, 23.188], [0.298, 9.284, 19.45], [1.68, 7.464, 23.618], [1.664, 0.233, 19.94], [8.457, 0.695, 20.033], [6.932, 9.86, 21.604], [3.429, 7.136, 21.802], [1.335, 7.144, 13.417], [4.157, 3.002, 14.852], [5.185, 5.935, 20.028], [6.953, 9.704, 19.569], [-0.07, 1.894, 21.797], [2.723, -0.316, 16.215], [9.04, 6.152, 14.733], [6.931, 7.137, 21.801], [8.677, 4.652, 23.561], [4.954, 2.104, 18.456], [8.596, 8.542, 19.451], [10.281, 3.77, 15.399], [5.18, 2.211, 23.614], [3.426, 4.61, 21.608], [8.77, 1.747, 18.365], [5.209, 0.627, 19.947], [6.928, 4.611, 21.606], [3.429, 1.888, 21.8], [5.178, 4.652, 23.564], [3.429, 3.359, 23.191], [8.682, 2.211, 23.617], [1.677, 0.776, 22.086], [8.835, 1.354, 16.282], [5.18, 7.462, 23.614], [6.93, 3.358, 23.189], [1.68, 4.654, 23.571], [1.054, 8.934, 13.211], [6.941, 6.603, 17.998], [7.138, 0.161, 17.848], [8.882, 2.351, 14.437], [1.328, 3.098, 16.954], [9.168, 8.279, 16.753], [10.119, -0.381, 16.305], [1.231, 1.149, 16.234], [8.058, 7.887, 14.898], [5.234, 8.728, 19.018], [5.086, 3.42, 19.926], [7.782, 3.98, 15.448], [9.17, 5.367, 17.324], [4.458, 0.15, 15.142], [3.634, 0.401, 17.852], [5.184, 7.52, 17.269], [5.82, 1.936, 16.626], [4.858, 1.574, 14.061], [8.699, 7.187, 18.129], [1.264, 5.176, 17.439], [8.624, 5.654, 19.862], [9.934, 0.034, 18.103]]}, "run_times": ["melt and quench of 2 cells with the learned potential PET-MAD, 64 runs (166 atoms): 2,006 to 6,057 s each on 4 vCPUs (AMD EPYC, Intel Xeon).", "r²SCAN relaxation, 127 runs (166 atoms): 87 to 971 s each on 16 vCPUs (AMD EPYC, Intel Xeon).", "HSE06 single point, 4 runs (166 atoms): 554 to 1,938 s each on 16 vCPUs (AMD EPYC, Intel Xeon)."]}